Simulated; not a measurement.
{"formula": "O", "space_group": "P4_2/mnm", "property": "refractive index and optical absorption", "method": {"name": "r²SCAN+rVV10 by independent particles, moved to HSE06's gap, without excitons, local fields, phonons or spin–orbit coupling", "program": "dft", "known_error": "We have no test on magnets, and in our tests on 54 other crystals with direct gaps over 1.2 eV, it missed the refractive index measured below the gap by 3% on average."}, "notes": ["In a magnet one shift for all transitions is crude, and those within an ion's own shell, which colour many such crystals, are missing. Its magnetic order, with its orbitals, has less symmetry than the given structure, and so adds to any difference between polarisations. Domains, or warmth, would average that part out.", "The onsets rest on HSE06's gap, which is too narrow in such crystals, and leave out excitons, which lower a real edge and so take back much of that error, or reverse it. In our two tests, that gap lay 0.3 and 0.4 eV above the measured edge of absorption.", "The remaining notes are on the crystal's structure and ground state.", "Where the moments lie on non-metals, the gap in r²SCAN+rVV10 can be far narrower than a hybrid functional's.", "r²SCAN+rVV10 can choose the wrong magnetic order, or give one to a crystal that really has none."], "caution": "The crystal's structure or ground state is in some doubt; see the notes after the results.", "structure": {"cell": {"a": 4.602, "c": 2.813}, "sites": [["O", "4f", 0.0925, 0.0925, 0]], "relaxed_in": "r²SCAN+rVV10", "starting_structure": "a calculated one from the Materials Project"}, "values": {"refractive_index_at_long_wavelengths": 1.47, "electronic_permittivity": 2.15, "refractive_index_at_589_nm": 1.49, "refractive_index_at_589_nm_by_polarisation": {"across c": 1.5, "along c": 1.47}, "birefringence_at_long_wavelengths": 0.052, "birefringence_at_589_nm": 0.032, "abbe_number": 27, "onset_of_direct_absorption_at_1_per_μm_eV": 4.5, "onset_above_band_gap_eV": 0.05, "onset_of_direct_absorption_at_10_per_μm_eV": 4.84, "direct_absorption_at_589_nm_per_μm": 0, "efficiency_of_an_ideal_solar_cell_0.5_μm_thick_by_direct_absorption_percent": 0.0}, "measured": ["Measured on O2 (solid): refractive index 1.25 (4 K)."], "ground_state": {"method": "r²SCAN+rVV10", "program": "dft", "energy_above_hull_meV_per_atom": 0, "magnetic_order": "antiferromagnetic"}, "notes_on_the_results": {"notes": ["Every transition is moved up by 1.83 eV, which makes the least direct gap 4.50 eV, as in HSE06. The band gap in HSE06 is 4.45 eV, and without phonons nothing is absorbed between the two.", "The transition across r²SCAN+rVV10's least direct gap is weak: its Kane energy 2|p|²/m is 0.05 eV, as a mean over polarisations (0.00 across c and 0.14 along c). No transition at that point up to 3.0 eV higher has a mean Kane energy of 1 eV.", "Up to 11 eV, the mean ε₂, smoothed by 0.1 eV, has peaks of 3.8 at 5.1 eV, 7.3 at 9.5 eV and 0.16 at 10.7 eV.", "The remaining notes are on the crystal's structure and ground state.", "The crystal's relaxation began in space group P4_12_12 with 8 atoms in the primitive cell, and ended within 0.03 Å of the higher symmetry of space group P4_2/mnm.", "In its magnetic order, a distortion shifts atoms by up to 0.08 Å, which is averaged out in the structure that is given."]}, "run_times": {"this_property": ["HSE06 single point with band energies (8 atoms, 64 k-points, bands at 2 k-points, spin-polarised): 17 s on 16 vCPUs (Intel Xeon).", "r²SCAN+rVV10 single point with independent-particle optics (8 atoms, 320 k-points, 80-point k-mesh for the optics, 50 bands, k·p interpolation between the k-points, spin-polarised): 39 s on 4 vCPUs (Intel Xeon).", "r²SCAN+rVV10 single point with independent-particle optics (8 atoms, 320 k-points, 1 k-point for the optics, 14 empty bands, spin-polarised): 26 s on 4 vCPUs (Intel Xeon).", "Together these used 8.9 vCPU-minutes."]}}